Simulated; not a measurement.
{"formula": "Ca4MgTe5", "space_group": "R-3m", "property": "relaxed structure and formation energy", "method": {"name": "r²SCAN+rVV10", "program": "dft", "known_error": "On compounds with a large volume per atom in our tests, it missed measured formation enthalpies by 0.06 eV per atom and volumes by 1.7% on average. Its competing phases and elements may have used one too. Put on one zero, their energies agreed within 0.13 meV per atom in nine of ten, but about one magnetic run in fifty ended in another state."}, "notes": ["A learned potential took the relaxation's first steps, and DFT finished it. No distortion of lower symmetry was looked for, except any that an order of spins or orbitals brings, so the crystal may be unstable against one.", "The values with spin–orbit coupling rest on a further run, with no atom moved. All the others leave it out.", "The hull is built from a list of measured and predicted phases of these elements, in the same method. Most of those were relaxed by a learned potential and then loosely by DFT, which in a few left the potential's cell as it was.", "A label such as Ca1 counts that element's sites, in the structure's order.", "The formation energy is relative to fcc Ca, hcp Mg and trigonal Te.", "Our list of phases has no other structure of this formula, so none was compared.", "The gap in r²SCAN+rVV10 is typically 20 to 30% too narrow, by our tests.", "With spin–orbit coupling a gap in r²SCAN+rVV10 is usually too narrow, so it needn't be nearer the real one than the gap without."], "values": {"formation_energy_eV_per_atom": -1.729, "energy_above_hull_meV_per_atom": 18, "cohesive_energy_eV_per_atom": 4.05, "band_gap_eV": 1.91, "gap_is_direct": false, "least_direct_gap_eV": 2.76, "density_g_per_cm3": 4.44, "volume_Å3_per_atom": 30.75, "magnetic_order": "none", "formation_energy_with_spin_orbit_eV_per_atom": -1.72, "band_gap_with_spin_orbit_eV": 1.65, "least_direct_gap_with_spin_orbit_eV": 2.62, "dimensions_of_bonding": 3, "is_polar": false, "nearest_neighbours_Å": {"Mg–Te": 3.03, "Ca–Te": 3.16}, "neighbours": {"Ca1": "6 Te at 3.16 Å [CaTe₆ octahedron]", "Ca2": "6 Te (3 at 3.16 and 3 at 3.17 Å) [CaTe₆ octahedron]", "Mg": "6 Te at 3.03 Å [MgTe₆ octahedron, angles 86 to 94°]", "Te1": "6 Ca at 3.16 Å", "Te2": "6 Ca at 3.16 Å", "Te3": "3 Mg at 3.03 Å and 3 Ca at 3.17 Å"}, "lowest_mixture_of_other_formulas": [{"formula": "CaTe", "space_group": "Fm-3m", "share_of_atoms": 0.8, "formation_energy_eV_per_atom": -1.927, "structure_is_from": "the Materials Project"}, {"formula": "MgTe", "space_group": "P6_3mc", "share_of_atoms": 0.2, "formation_energy_eV_per_atom": -1.029, "structure_is_from": "the Materials Project"}], "energy_above_that_mixture_meV_per_atom": 18}, "structure": {"cell": {"a": 4.426, "c": 54.367}, "sites": [["Ca", "6c", 0, 0, 0.2008], ["Ca", "6c", 0, 0, 0.3978], ["Mg", "3a", 0, 0, 0], ["Te", "3b", 0, 0, 0.5], ["Te", "6c", 0, 0, 0.0985], ["Te", "6c", 0, 0, 0.3036]], "relaxed_in": "r²SCAN+rVV10", "before_relaxation": {"source": "a calculated one from the Alexandria database", "space_group": "R-3m", "cell": {"a": 4.46, "c": 54.778}, "sites": [["Ca", "6c", 0, 0, 0.2008], ["Ca", "6c", 0, 0, 0.3977], ["Mg", "3a", 0, 0, 0], ["Te", "3b", 0, 0, 0.5], ["Te", "6c", 0, 0, 0.0985], ["Te", "6c", 0, 0, 0.3037]]}}, "notes_on_the_results": {"notes": ["Through its 6 Te, Ca1 shares edges with 12 Ca, and corners with 6 Ca (Ca–Te–Ca 180°). Through its 6 Te, Ca2 shares edges with 9 Ca and 3 Mg, and corners with 3 Ca (Ca–Te–Ca 180°) and 3 Mg. Through its 6 Te, Mg shares edges with 6 Ca and 6 Mg, and corners with 6 Ca.", "The relaxed crystal is itself among the listed phases, one from Alexandria.", "No moments survive from a start with parallel spins.", "The band gap is indirect, from Γ to the zone-boundary point k = (0, 0.5, 1). The least direct gap lies at the zone-boundary point k = (0, 0.5, 1). Here k is in the reciprocal axes of the conventional cell."]}, "run_times": {"relaxation_and_ground_state": ["The learned potential PET-MAD, first guess at the structure, which DFT may not use (10 atoms): 15 s on 4 vCPUs (AMD EPYC).", "r²SCAN+rVV10 single point, 3 runs (10 atoms): from 7 s (25 k-points) to 14 s (169 k-points) on 4 vCPUs (AMD EPYC), summing to 33 s.", "r²SCAN+rVV10 relaxation (10 atoms, 25 k-points, 5 steps): 12 s on 4 vCPUs (AMD EPYC).", "r²SCAN+rVV10 single point with band energies, 2 runs (10 atoms, 25 k-points): 9 s (bands at 9 k-points) and 16 s (bands at 36 k-points) on 4 vCPUs (AMD EPYC).", "r²SCAN+rVV10+SOC single point with band energies, 2 runs (10 atoms, 25 k-points): 11 s (bands at 10 k-points) and 13 s (with a search for the band edges over many further k-points) on 16 vCPUs (AMD EPYC).", "Together these used 12 vCPU-minutes."]}}